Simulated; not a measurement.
{"formula": "K2Mo2O7", "space_group": "P-1", "property": "band gap", "method": {"name": "HSE06, without phonons or spin–orbit coupling, but for the values that name the coupling", "program": "dft"}, "notes": ["HSE06's band edges were sought on its k-mesh, at points where the ground state's bands lie at or near their edges, and where its own levels pointed to a narrower gap. So a place that symmetry doesn't fix is usually taken from those bands, and is only rough.", "Coordinates of k are in the reciprocal axes of the conventional cell."], "values": {"band_gap_eV": 4.87, "gap_type": "direct", "valence_top_at": "near k = (0.43, −0.36, 0.48)", "conduction_bottom_at": "near k = (0.43, −0.36, 0.48)", "least_direct_gap_eV": 4.87, "band_gap_with_spin_orbit_eV": 4.86}, "structure": {"cell": {"a": 6.979, "b": 7.244, "c": 7.56, "alpha": 82.08, "beta": 68.34, "gamma": 85.66}, "sites": [["K", "2i", 0.1943, 0.3374, 0.3445], ["K", "2i", 0.2612, 0.8805, 0.0641], ["Mo", "2i", 0.2531, 0.4121, 0.8074], ["Mo", "2i", 0.3269, 0.8497, 0.5535], ["O", "2i", 0.0109, 0.5901, 0.1492], ["O", "2i", 0.1183, 0.9608, 0.7107], ["O", "2i", 0.2136, 0.708, 0.4531], ["O", "2i", 0.3232, 0.2703, 0.9814], ["O", "2i", 0.3511, 0.6494, 0.7665], ["O", "2i", 0.3789, 0.3142, 0.593], ["O", "2i", 0.4431, 0.0312, 0.3579]], "relaxed_in": "r²SCAN", "starting_structure": "a measured one from the Crystallography Open Database"}, "ground_state": {"method": "r²SCAN", "program": "dft", "energy_above_hull_meV_per_atom": 0, "band_gap_eV": 3.81, "magnetic_order": "none"}, "notes_on_the_results": {"notes": ["The valence bands are as high at the zone-boundary point k = (0.5, 0.5, 0.5), to within 0.01 eV.", "The conduction bands are as low at a point near k = (0.52, 0.32, 0.39), to within 0.01 eV.", "The gap with spin–orbit coupling is HSE06's, less the 0.01 eV that the coupling takes from the gap in r²SCAN on this structure."], "on_the_method": {"known_error": "In our tests on 35 oxides of early transition metals to which it gave over 4 eV, HSE06's gap was always wider than the measured one, mostly an edge of absorption, by 1.0 eV on average."}}, "run_times": {"this_property": ["HSE06 single point with band energies (22 atoms, 18 k-points, bands at 8 k-points): 33 s on 16 vCPUs (AMD EPYC).", "r²SCAN+SOC single point with band energies (22 atoms, 36 k-points, with a search for the band edges over many further k-points): 22 s on 16 vCPUs (AMD EPYC).", "Together these used 15 vCPU-minutes.", "Of these, the runs added for a study of the band edges with spin–orbit coupling (methods run: r²SCAN+SOC) used 5.9 vCPU-minutes.", "A calculation may also rest on runs that weren't added for it."]}}